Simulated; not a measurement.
{"formula": "K2Mn3V2O8(CO3)", "space_group": "P6_3/m", "property": "effective masses", "method": {"name": "r²SCAN+U without spin–orbit coupling or phonons, as the bare bands' conductivity masses, averaged over each edge's carriers at 300 K", "program": "The DFT code and BoltzTraP2 26.3.1"}, "notes": ["A carrier's mass is the harmonic mean over directions.", "The distance to the next band is the least at one k-point, among the states within 0.1 eV of the edge.", "The moments are held in their order, which a real crystal may have lost at 300 K. Another order, even of nearly the same energy, can halve or double a heavy mass.", "Values are capped at 50 mₑ. A heavier mass is only rough, and the interpolation's noise can make it far too light.", "These masses can depend strongly on the U, and with the same U two codes differed by a quarter in one of our tests. Real carriers in such a crystal may hop as small polarons, which are left out.", "The remaining notes are on the crystal's structure and ground state.", "In our tests on oxides of divalent Mn or Ni, the gap in r²SCAN with a U was mostly too narrow, by up to 1.8 eV.", "r²SCAN+U can choose the wrong magnetic order, or give one to a crystal that really has none."], "caution": "Some of these results are doubtful; see the notes after them.", "structure": {"cell": {"a": 5.187, "c": 22.362}, "sites": [["K", "4f", "1/3", "2/3", 0.6583], ["Mn", "2a", 0, 0, 0.25], ["Mn", "4f", "1/3", "2/3", 0.004], ["V", "4e", 0, 0, 0.08], ["C", "2c", "1/3", "2/3", 0.25], ["O", "4e", 0, 0, 0.1556], ["O", "6h", 0.0667, 0.4427, 0.25], ["O", "12i", 0.0101, 0.6893, 0.5548]], "relaxed_in": "r²SCAN+U (U = 1.7 eV on Mn and 1 eV on V)", "starting_structure": "a measured one from the Crystallography Open Database"}, "values": {"electron_mass_mₑ": 8.0, "electron_masses_by_direction_mₑ": {"in the ab plane": 5.7, "along c": "over 50"}, "electron_density_of_states_mass_mₑ": 13, "effective_density_of_conduction_states_at_300_K_per_cm3": 1.2e+21, "conduction_bottom_at": "H", "distance_to_the_next_conduction_band_of_its_spin_eV": 0.01, "hole_mass_mₑ": 4.8, "hole_masses_by_direction_mₑ": {"in the ab plane": 3.2, "along c": "over 50"}, "hole_density_of_states_mass_mₑ": 4.9, "effective_density_of_valence_states_at_300_K_per_cm3": 2.7e+20, "valence_top_at": "H", "distance_to_the_next_valence_band_of_its_spin_eV": 0.04}, "ground_state": {"method": "r²SCAN+U", "program": "dft", "energy_above_hull_meV_per_atom": 0, "magnetic_order": "antiferromagnetic", "kind_of_order_is_decided_in_this_method": false}, "notes_on_the_results": {"notes": ["Electrons, whose edge lies at H: 5.65 mₑ in the ab plane and 53 along c, with a harmonic mean of 8.04. Their density-of-states mass, with all bands and valleys, is 13.2 mₑ. At the edge's own wavevector, the next band of its spin lies 0.02 eV higher. Among the states within 0.1 eV of the edge, that vertical distance falls to about 0.01 eV.", "Holes, whose edge lies at H: 3.21 mₑ in the ab plane and 230 along c, with a harmonic mean of 4.77. Their density-of-states mass, with all bands and valleys, is 4.86 mₑ. At the edge's own wavevector, the next band of its spin lies 0.05 eV lower. Among the states within 0.1 eV of the edge, that vertical distance falls to about 0.04 eV.", "The remaining notes are on the crystal's structure and ground state.", "The magnetic order is undecided, since the lowest states are too close to rank with confidence.", "The gap depends on the order: in r²SCAN+U and on the same k-points, another state, with a net moment of 5.0 μB per formula unit, has a gap that is 0.06 eV narrower."], "on_the_method": {"known_error": "We have no test on magnets or on bands as narrow as its electrons' and holes', whose masses depend strongly on the functional and the U, and whose real carriers often hop as small polarons."}}, "run_times": {"this_property": ["r²SCAN+U single point with band energies, 4 runs (38 atoms, 96 k-points, spin-polarised): from 52 s (bands at 24 k-points) to 7.6 min (bands at 320 k-points) on 16 vCPUs (AMD EPYC), summing to 17 min.", "BoltzTraP2, band interpolation and Boltzmann transport (38 atoms, 26 bands, 90 irreducible k-points): 5 s on 4 vCPUs (AMD EPYC).", "Together these used 4.6 vCPU-hours."]}}